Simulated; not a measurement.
{"formula": "La3AgSiS7", "space_group": "P6_3", "property": "point defect", "of": {"defect": "S vacancy", "site": ["S", "6c", 0.1194, 0.5935, 0.7659]}, "method": {"name": "DD-RSH-CAM supercell at one k-point, with the atoms held where r²SCAN left them after a search in PBEsol, and corrected for its size", "program": "VASP 6.6.1, with our DFT code for the band gap and the permittivities, and pydefect 0.10.1 for the correction", "known_error": "Seven anion vacancies' levels were 0.2 eV from measured ones on average."}, "notes": ["Only the nearest neighbours are listed, so longer bonds may be left out.", "The remaining notes are on the crystal's structure and ground state.", "r²SCAN puts Cu's and Ag's filled d levels too high, so such a compound's gap is typically 0.6 to 1.1 eV too narrow, and can close."], "caution": "Some of these results are doubtful; see the notes after them.", "values": {"host_band_gap_eV": 3.09, "stable_charges": [2, 0], "further_charges_may_be_stable": true, "transition_levels": [{"charges": "+2/0", "above_valence_band_eV": 1.88, "below_conduction_band_eV": 1.21}]}, "structure": {"cell": {"a": 10.497, "c": 5.817}, "sites": [["Ag", "2a", 0, 0, 0], ["La", "6c", 0.121, 0.3596, 0.0363], ["Si", "2b", "1/3", "2/3", 0.6251], ["S", "2b", "1/3", "2/3", 0.2638], ["S", "6c", 0.0868, 0.2637, 0.5243], ["S", "6c", 0.1194, 0.5935, 0.7659]], "relaxed_in": "r²SCAN", "starting_structure": "a measured one from the Crystallography Open Database"}, "ground_state": {"method": "r²SCAN", "program": "our DFT code", "energy_above_hull_meV_per_atom": 0, "magnetic_order": "none"}, "notes_on_the_results": {"notes": ["Charges from +2 to 0 were calculated, in a supercell of 48 atoms whose images lie 10.5 Å apart. There, at one mean-value k-point, away from Γ, VASP relaxed eight defect structures with PBEsol, and then, with r²SCAN, the best at each charge that the defect held. A relaxation stops, often at its first step in the second functional, once it is predicted to gain under 4 meV more in the first or 8 meV in the second, and that gain is counted. One that runs out of steps may have up to 50 meV left. The size correction (after Kumagai and Oba) uses a static permittivity of 14.9 to 15.6 by axis. Of three sites it is on the one that is lowest at a charge of +2, by 0.52 and 0.87 eV in PBEsol. Its other charges were started only there, and on another site its levels may differ.", "VASP then ran DD-RSH-CAM on three of the defect's structures and on the perfect cell, with the atoms held. Those are the states that were stable in r²SCAN or might become so, and the hybrid hasn't tested any other charge. The valence-band top is the perfect cell's highest level, moved by r²SCAN's step from its k-point to the true top, and the gap of 3.1 eV is DD-RSH-CAM's by our DFT code. DD-RSH-CAM's share of exact exchange falls from 100% at short range to 15% at long range, which is the inverse of the crystal's electronic permittivity, and is half way between at 0.4 Å.", "As the Fermi level rises through the gap, the defect's charge goes from +2 to 0. (+2/0) lies 1.88 eV above the valence-band top and 1.21 eV below the conduction-band bottom. It takes more than one electron at once (negative U), and there the charge +1 lies 0.37 eV higher. No negative state was found to be stable in the gap.", "Counting from the valence-band top, the study from r²SCAN's energies, in HSE06's gap of 2.8 eV, has (+2/0) at 1.57 eV. That puts (+2/0) 1.23 eV below HSE06's conduction-band bottom.", "At a charge of +2, one Si atom nearby moves 1.2 Å away from the site, and then has 4 S at 2.08 to 2.27 Å. At a charge of 0, its nearest Si (at first 2.14 Å away) moves about 0.3 Å inwards.", "Much of the conduction-band bottom lies on La, whose 4f levels r²SCAN misplaces, so the defect's levels are less sure than usual. No run was made at a negative charge, since the search stops where PBEsol shows no level of the defect's own for more electrons, so such a state isn't ruled out."]}, "run_times": {"this_property": ["Our DFT code, r²SCAN DFPT permittivity and Born charges with their ground state (24 atoms, 45 k-points, further k-points of its own for the field's response): 58 s on 16 vCPUs (AMD EPYC).", "Our DFT code, RPA@r²SCAN dielectric matrix at one q-point with its ground state (24 atoms, 2 k-points, 2,316 empty bands, 100 eV screening cutoff): 1.7 min on 16 vCPUs (AMD EPYC).", "Our DFT code, DD-RSH-CAM single point (24 atoms, 36 k-points): 2.3 min on 32 vCPUs (AMD EPYC).", "Our DFT code, DD-RSH-CAM's screened stand-in single point with band energies (24 atoms, 36 k-points, bands at 2 k-points): 2.3 min on 32 vCPUs (AMD EPYC).", "Our DFT code, r²SCAN single point (24 atoms, 36 k-points): 22 s on 4 vCPUs (AMD EPYC).", "Our DFT code, HSE06 single point with band energies (24 atoms, 36 k-points, bands at 2 k-points): 3.0 min on 32 vCPUs (AMD EPYC).", "Our DFT code, r²SCAN single point with band energies (24 atoms, 45 k-points, bands at 4 k-points): 31 s on 4 vCPUs (AMD EPYC).", "Our DFT code, r²SCAN DFPT Γ-point phonons, permittivity and Born charges with their ground state (24 atoms, 45 k-points, further k-points of its own for the field's response): 2.6 min on 16 vCPUs (AMD EPYC).", "pydefect, finite-size charge corrections, 10 runs: 2 to 4 s each on 4 vCPUs, summing to 27 s.", "Its runs, timed or not, include those on the perfect crystal, and the semilocal search for the defect's structures."]}}